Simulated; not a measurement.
{"formula": "BaSr4Pt", "space_group": "C2/c", "property": "orbital make-up of the electronic states", "method": {"name": "r²SCAN, with Löwdin's projections of the states", "program": "our DFT code", "known_error": "In our tests on 61 crystals, our DFT code and VASP agreed within 0.05 eV on a centre and 1 point on a share nine times in ten, but another choice of orbitals often changes a share by 10 to 60% of itself, and typically moves a centre by 0.1 eV, or by 0.3 for an early metal's d and 0.7 for a metal's p."}, "notes": ["Our DFT code projects the states on free atoms' orbitals, made orthogonal by Löwdin's method, and our own script averages over energy, so counts and shares are approximate.", "The values leave out spin–orbit coupling.", "The remaining notes are on the crystal's structure and ground state.", "r²SCAN can give a metal moments that are too large, or that the real one lacks, and can choose the wrong order."], "caution": "Some of these results are doubtful; see the notes after them.", "values": {"filled_shells": null, "shares_at_the_fermi_level_percent": null}, "structure": {"cell": {"a": 19.737, "b": 7.543, "c": 8.322, "beta": 106.94}, "sites": [["Ba", "4e", 0, 0.0938, 0.25], ["Sr", "8f", 0.1062, 0.4057, 0.9448], ["Sr", "8f", 0.2046, 0.0716, 0.6604], ["Pt", "4c", 0.25, 0.25, 0]], "relaxed_in": "r²SCAN", "starting_structure": "a calculated one from the Alexandria database"}, "ground_state": {"method": "r²SCAN", "program": "our DFT code", "energy_above_hull_meV_per_atom": 18, "magnetic_order": "ferromagnetic", "kind_of_order_is_decided_in_this_method": false}, "notes_on_the_results": {"notes": ["A run for this analysis departs from the ground state's: a moment differs by 0.19 μB. So one of the two isn't converged, or they are in different states. For that reason its figures, which follow, don't count as the crystal's values. Filled states per atom, of the shells that this analysis covers, with their centre, and in brackets their mean energies around the 10% and the 90% mark: Ba 5p, 6.0 electrons at −14.83 eV (−14.92 to −14.73); Pt 5d, 9.6 electrons at −2.99 eV (−3.10 to −2.81). Energies are from the Fermi level, and states are counted down to −12 eV, or −17 for Ba 5p. A shell may have gaps between its marks, and a little weight in a distant band can pull either one far out.", "A run for this analysis departs from the ground state's: a moment differs by 0.19 μB. So one of the two isn't converged, or they are in different states. For that reason its figures, which follow, don't count as the crystal's values. States at the Fermi level, per eV and per atom of each element: Ba 5d 1.347, Sr 4d 0.536 and Pt 5d 0.044. So the states there are 30% Ba 5d, 48% Sr 4d, 1% Pt 5d and 21% in other orbitals. The d shells of Ba and Sr are wide enough to take in part of their neighbours' states, so their shares can be too high. All the states, of both spins, per eV and atom: 0.741 at the Fermi level. Below it they average 0.800 over 0.3 eV and 0.704 over 1.5 eV, and above it 0.905 and 1.271. Within 1.5 eV of the Fermi level, and averaged over about 0.1 eV, that density is highest (1.54) at +0.90 eV. It is lowest (0.38) at the lower end of that range.", "The remaining notes are on the crystal's structure and ground state.", "The magnetic order is undecided, since a rougher run with opposed spins, which are slight within the atomic spheres, ended near or below parallel spins and wasn't followed up."]}, "run_times": {"this_property": ["Our DFT code, r²SCAN single point with density of states, 4 runs (12 atoms, 900-point k-mesh for the density of states, spin-polarised): from 5.0 min (5×5×5 k-mesh) to 9.1 min (448 k-points) on 16 vCPUs (AMD EPYC), summing to 28 min.", "Of these, the runs added for the analysis of the shells (methods run: r²SCAN) used 3.9 vCPU-hours.", "Of these, the runs added for the analysis of the Fermi level (methods run: r²SCAN) used 3.6 vCPU-hours.", "A calculation may also rest on runs that weren't added for it."]}}